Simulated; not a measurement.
{"formula": "Y6PdTe5", "space_group": "C2/m", "property": "band gap", "method": {"name": "HSE06, without phonons or spin–orbit coupling, but for the values that name the coupling", "program": "dft", "known_error": "In our tests HSE06 closed several narrow gaps, of up to 0.3 eV, and an optical one of 0.75 eV. A zero can also be false where the real crystal has a lower symmetry."}, "notes": ["The calculation keeps the crystal's symmetry, so it could miss a gap that needs orbitals or charges to order, or atoms to pair."], "structure": {"cell": {"a": 7.517, "b": 12.996, "c": 7.482, "beta": 109.63}, "sites": [["Pd", "2a", 0, 0, 0], ["Y", "4i", 0.224, 0, 0.7608], ["Y", "8j", 0.2256, 0.1518, 0.2271], ["Te", "2d", 0, 0.5, 0.5], ["Te", "4g", 0, 0.3359, 0], ["Te", "4h", 0, 0.1801, 0.5]], "relaxed_in": "r²SCAN+rVV10", "starting_structure": "a guess, made by putting other elements into a known structure and scaling its cell"}, "values": {"band_gap_eV": 0.0, "band_gap_with_spin_orbit_eV": 0.0}, "ground_state": {"method": "r²SCAN+rVV10", "program": "dft", "energy_above_hull_meV_per_atom": 0, "band_gap_eV": 0.0, "band_gap_with_spin_orbit_eV": 0.0, "magnetic_order": "none"}, "notes_on_the_results": {"notes": ["When HSE06 is made self-consistent with spin–orbit coupling, there is still no gap."]}, "run_times": {"this_property": ["HSE06 single point with band energies (12 atoms, 60 k-points, bands at 13 k-points): 34 s on 32 vCPUs (AMD EPYC).", "HSE06 single point (12 atoms, 60 k-points): 23 s on 32 vCPUs (AMD EPYC).", "r²SCAN+SOC single point with band energies (12 atoms, 100 k-points, with a search for the band edges over many further k-points): 24 s on 16 vCPUs (AMD EPYC).", "HSE06+SOC single point with band energies (12 atoms, 60 k-points, bands at 3 k-points): 9.3 min on 16 vCPUs (Intel Xeon).", "r²SCAN single point (12 atoms, 3×3×3 k-mesh): 8 s on 4 vCPUs (Intel Xeon).", "r²SCAN single point (12 atoms, 288 k-points): 13 s on 16 vCPUs (AMD EPYC).", "r²SCAN single point with band energies (12 atoms, 135 k-points, bands at 211 k-points): 24 s on 16 vCPUs (AMD EPYC).", "Together these used 3.3 vCPU-hours."]}}